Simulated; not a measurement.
{"formula": "SrCdP2O7", "space_group": "P2_1/c", "property": "effective masses", "method": {"name": "r²SCAN without spin–orbit coupling or phonons, as the bare bands' conductivity masses, averaged over each edge's carriers at 300 K", "program": "The DFT code and BoltzTraP2 26.3.1", "known_error": "We have no test on bands as narrow as its holes', whose masses depend strongly on the functional, and whose real carriers often hop as small polarons, while in our tests the electrons' masses of 12 semiconductors were 8% off HSE06's."}, "notes": ["A carrier's mass is the harmonic mean over directions.", "The distance to the next band is the least at one k-point, among the states within 0.1 eV of the edge.", "Values are capped at 50 mₑ. A heavier mass is only rough, and the interpolation's noise can make it far too light.", "The remaining notes are on the crystal's structure and ground state.", "The gap in r²SCAN is typically 20 to 30% too narrow, by our tests."], "values": {"electron_mass_mₑ": 0.59, "electron_masses_by_direction_mₑ": {"at 4° from the normal to the ab plane": 0.62, "across that direction": 0.57}, "electron_density_of_states_mass_mₑ": 0.58, "effective_density_of_conduction_states_at_300_K_per_cm3": 1.1e+19, "conduction_bottom_at": "Γ", "distance_to_the_next_conduction_band_eV": 0.52, "hole_mass_mₑ": 7.2, "hole_masses_by_direction_mₑ": {"along b": 3.7, "at 2° from a": 7.3, "at 2° from the normal to the ab plane": "over 50"}, "hole_density_of_states_mass_mₑ": 9.9, "effective_density_of_valence_states_at_300_K_per_cm3": 7.8e+20, "valence_top_at": "Γ", "distance_to_the_next_valence_band_eV": 0.0}, "structure": {"cell": {"a": 5.447, "b": 8.568, "c": 14.009, "beta": 112.87}, "sites": [["Sr", "4e", 0.0115, 0.1723, 0.2293], ["Cd", "4e", 0.2824, 0.6419, 0.5953], ["P", "4e", 0.3236, 0.2149, 0.0251], ["P", "4e", 0.4317, 0.0314, 0.6727], ["O", "4e", 0.1307, 0.208, 0.9126], ["O", "4e", 0.219, 0.1172, 0.0932], ["O", "4e", 0.2281, 0.0564, 0.7205], ["O", "4e", 0.3028, 0.6111, 0.7652], ["O", "4e", 0.3162, 0.1065, 0.5582], ["O", "4e", 0.3899, 0.672, 0.4567], ["O", "4e", 0.4848, 0.6382, 0.1572]], "relaxed_in": "r²SCAN", "starting_structure": "a calculated one from the Materials Project"}, "ground_state": {"method": "r²SCAN", "program": "dft", "energy_above_hull_meV_per_atom": 0, "magnetic_order": "none"}, "notes_on_the_results": {"notes": ["Holes, whose edge lies at Γ: 3.70 mₑ along b, 7.35 at 2° from a and 80 at 2° from the normal to the ab plane, with a harmonic mean of 7.16. Their density-of-states mass, with all bands and valleys, is 9.87 mₑ. Two bands meet at the edge, to within 5 meV."]}, "run_times": {"this_property": ["r²SCAN single point with band energies, 6 runs (44 atoms, 20 k-points): from 18 s (bands at 19 k-points) to 94 s (bands at 320 k-points) on 16 vCPUs (AMD EPYC), summing to 5.7 min.", "BoltzTraP2, band interpolation and Boltzmann transport (44 atoms, 10 bands, 477 irreducible k-points): 19 s on 4 vCPUs (AMD EPYC).", "Together these used 92 vCPU-minutes."]}}